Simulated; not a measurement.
{"formula": "ScTiNi2Sn2", "space_group": "R3m", "property": "surface energy and work function", "of": {"face": "(1 0 -1 1)", "terminations": ["Sc, with Sn at 0.90 Å beneath it as cut", "Ni, with Sn at 0.43 Å beneath it as cut"]}, "method": {"name": "r²SCAN on a slab", "program": "dft", "known_error": "In our r²SCAN tests, work functions were 0.2 eV too low on average and up to 0.7 (37 faces of 16 crystals), and five elements' mean surface energies within 21% of measurement; compounds' are untested."}, "notes": ["The slab has no spin, so any moment that Ni would take up at the face is left out.", "The surface stress is rough: in our test on one face of a metal, it went from 0.8 to 1.9 N/m with the mesh and the thickness.", "The slab's two sides differ, so its energy and stress are their means, and any pair of numbers is in the order of the terminations.", "The slab is bare and stoichiometric. A learned potential (PET-OMat) chose its cut and starting positions, from which r²SCAN relaxed it, with its middle held. A reconstruction may have been missed, and no other thickness was tried.", "The values leave out spin–orbit coupling."], "values": {"mean_surface_energy_J_per_m2": 1.84, "work_function_eV": [3.21, 4.18], "mean_tensile_surface_stress_averaged_over_directions_N_per_m": 0.6, "outer_atoms_move_out_from_slab_middle_A": [{"Sc": -0.32}, {"Ni": -0.18}]}, "structure": {"cell": {"a": 4.242, "c": 20.988}, "sites": [["Sc", "3a", 0, 0, 0], ["Ti", "3a", 0, 0, 0.4977], ["Ni", "3a", 0, 0, 0.1266], ["Ni", "3a", 0, 0, 0.6196], ["Sn", "3a", 0, 0, 0.2464], ["Sn", "3a", 0, 0, 0.7512]], "relaxed_in": "r²SCAN", "starting_structure": "a calculated one from the Materials Project", "slab": {"atoms": 24, "thickness_A": 14.5, "surface_cell": {"a": 4.24, "b": 7.41, "gamma": 106.6}}}, "ground_state": {"method": "r²SCAN", "program": "dft", "energy_above_hull_meV_per_atom": 6, "magnetic_order": "none"}, "notes_on_the_results": {"notes": ["The cut breaks 10.0 Ni–Sn (2.59 to 2.60 Å), 10.0 Sc–Sn (3.02 to 3.05 Å), 6.6 Sc–Ni (2.64 to 2.66 Å), 6.6 Ti–Sn (2.97 to 2.99 Å) and 3.3 Ti–Ni (2.57 Å) bonds per nm², for the two new faces together.", "Another cut of this face gives 1.8 J/m², as the mean of its two sides."]}, "run_times": {"this_property": ["The learned potential PET-OMat, first guess at the structure, which DFT may not use (6 atoms): 11 s on 4 vCPUs (AMD EPYC).", "The learned potential PET-OMat, screening and relaxations of candidate slabs, 3 runs (at most 112 atoms): from 53 s (1 face) to 2.6 min (13 faces) on 16 vCPUs (AMD EPYC), summing to 4.6 min.", "r²SCAN relaxation in a fixed cell (12 atoms, 81 k-points, cell with vacuum, 5 steps): 26 s on 4 vCPUs (Intel Xeon 6975P-C).", "r²SCAN relaxation in a fixed cell (30 atoms, 45 k-points, cell with vacuum, 4 steps): 5 s on one H100 GPU.", "r²SCAN single point, 3 runs: from 38 s (12 atoms, 169 k-points, cell with vacuum) to 3.8 min (6 atoms, 1,976 k-points) on 4 vCPUs (Intel Xeon), summing to 5.7 min.", "r²SCAN single point (30 atoms, 104 k-points, cell with vacuum): 5 s on one H100 GPU.", "r²SCAN relaxation in a fixed cell, 2 runs (cell with vacuum): 77 s (24 atoms, 45 k-points, 5 steps) and 1.8 min (48 atoms, 25 k-points, 7 steps) on 16 vCPUs.", "r²SCAN single point, 3 runs: from 48 s (12 atoms, 1,008 k-points) to 2.6 min (48 atoms, 56 k-points, cell with vacuum) on 16 vCPUs, summing to 5.7 min.", "r²SCAN single point (6 atoms, 1,872 k-points): 4.3 min on 4 vCPUs (Intel Xeon).", "Together these used 4.3 vCPU-hours and 11 s of an H100.", "These runs were for 4 cuts of its faces together."]}}